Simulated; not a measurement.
{"formula": "LaIr4Ga6", "space_group": "P-6m2", "property": "optical response and colour of a metal", "method": {"name": "r²SCAN", "program": "dft", "known_error": "In our tests on 21 metals, its reflectance near 633 nm missed the measured one by 4 percentage points in the median, but by 19 to 28 in copper, TiN and AuAl₂, and in an earlier test by 38 in VN."}, "notes": ["The spectrum is that of independent particles, without local fields or spin–orbit coupling. The free electrons' damping isn't calculated, but taken as 0.1 eV. The transitions between bands are smeared by 0.1 eV, and their lifetimes, which would smooth peaks and dips, are left out.", "A reflectance is a flat surface's at normal incidence, and the colour is that of its mirror reflection in daylight. They and ε are means over polarisations. The film is free-standing and has that mean ε, and the sunlight is AM1.5G. The sphere is far smaller than the wavelength, and a value for a range is a mean over photon energy.", "r²SCAN misplaces the f levels of La, so the transitions from or to them are unreliable.", "The lowest plasmon is taken as the first energy at which ε₁ rises through zero with an ε₂ under 2, or under 5 if that zero is sharp. The strongest peak of energy loss can lie far higher. Over 8 eV ε₁ often grazes zero, so the plasmon can be many eV wide, and another zero could have counted. Its energy hasn't been tested against measurement."], "values": {"unscreened_plasma_energy_of_free_electrons_eV": 4.23, "least_unscreened_plasma_energy_over_polarisations_eV": 3.1, "polarisation_of_plasmon_and_onset": "along c", "lowest_plasmon_eV": 15.83, "interband_onset_eV": null, "reflectance_percent": {"450 nm": 53, "550 nm": 59, "633 nm": 59, "650 nm": 59}, "permittivity_at_633_nm": {"ε1": -4.3, "ε2": 22}, "interband_ε2": {"0.5 eV": 111, "0.75 eV": 57, "1 eV": 42, "1.25 eV": 32, "1.5 eV": 24, "2 eV": 21, "3 eV": 12, "5 eV": 9.7}, "plasmonic_quality_−ε1/ε2_at_633_nm": 0.2, "colour_CIELAB": {"L*": 81, "a*": 0, "b*": 5, "C*": 5}, "sunlight_absorbed_by_an_opaque_piece_percent": 37, "daylight_through_a_10_nm_film_percent": 24, "width_of_hyperbolic_range_eV": 0.0, "absorption_of_a_small_sphere_in_water_um2_per_um3": {"400 to 700 nm": 17, "700 to 1350 nm": 4.6}, "mean_interband_ε2_from_800_to_2500_nm": 50}, "structure": {"cell": {"a": 7.346, "c": 3.953}, "sites": [["La", "1a", 0, 0, 0], ["Ir", "1c", "1/3", "2/3", 0], ["Ir", "3k", 0.7953, 0.2047, 0.5], ["Ga", "3j", 0.5327, 0.4673, 0], ["Ga", "3k", 0.1964, 0.8036, 0.5]], "relaxed_in": "r²SCAN", "starting_structure": "a calculated one from the Alexandria database"}, "ground_state": {"method": "r²SCAN", "program": "dft", "energy_above_hull_meV_per_atom": 34, "magnetic_order": "none"}, "notes_on_the_results": {"notes": ["The free electrons' plasma energy is 4.23 eV (3.1 across c and 5.9 along c). The plasmon is given for light polarised along c, where the crystal conducts best. That polarisation's ε₁ first rises through zero at 3.97 eV, but with an ε₂ of 7.2 that is too damped to count as a plasmon. The lowest zero that is sharp, or has little loss, is the plasmon at 15.83 eV.", "For light polarised along c, the ε₂ of the transitions between bands is already over 1 at 0.3 eV, the lowest energy that is looked at, so no onset is given. A clear window, in which it stays under 1 just above the plasmon, is looked for only where the plasmon lies under 5 eV.", "At 633 nm, depending on the polarisation, it reflects 57% across c and 64% along c, a contrast of 6 points by the unrounded values.", "The absorption of a small sphere of it in water has no strong, clear peak between 0.5 and 5 eV, but rises to 45 μm² per μm³ by 5 eV. The sphere's plasmon needs ε₁ near −3.5 and a small ε₂.", "From 4.80 eV to 5.23 eV, ε₁ is negative for one polarisation and positive for another, and that is the widest of several such stretches. But to count as hyperbolic it has to be larger in size than ε₂ in both, and no such range is 0.05 eV wide. Within that stretch it comes nearest at 5.14 eV, where ε is 0.84 + 11i across c and −0.69 + 8.6i along c."]}, "run_times": {"this_property": ["r²SCAN single point with independent-particle optics (11 atoms, 396 k-points, 171 bands, k·p interpolation between the k-points): 2.5 min on 4 vCPUs (AMD EPYC)."]}}